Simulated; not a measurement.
{"formula": "Y3Cu8Zn3", "space_group": "Immm", "property": "relaxed structure and formation energy", "method": {"name": "r²SCAN", "program": "dft", "known_error": "On alloys and other crystals with few anions or none in our tests, it missed measured formation enthalpies by 0.05 eV per atom and volumes by 1.5% on average. Its competing phases and elements may have used any of our builds. Put on one zero, their energies agreed within 0.13 meV per atom in nine of ten, but about one magnetic run in fifty ended in another state."}, "notes": ["A learned potential took the relaxation's first steps, and DFT finished it. No distortion of lower symmetry was looked for, except any that an order of spins or orbitals brings, so the crystal may be unstable against one.", "The hull is built from a list of measured and predicted phases of these elements, in the same method. Most of those were relaxed by a learned potential and then loosely by DFT, which in a few left the potential's cell as it was.", "In our tests the cohesive energies of 22 transition metals missed by 0.4 eV per atom on average, and a compound carries its elements' errors in proportion.", "The states at the Fermi level are averaged over about 0.1 eV.", "A label such as Y1 counts that element's sites, in the structure's order.", "The formation energy is relative to hcp Y (ferromagnetic in r²SCAN, unlike the real metal; the moments lower that metal by about 40 meV per Y atom), fcc Cu and hcp Zn.", "Our list of phases has no other structure of this formula, so none was compared."], "structure": {"cell": {"a": 4.207, "b": 8.688, "c": 12.23}, "sites": [["Y", "2a", 0, 0, 0], ["Y", "4i", 0, 0, 0.2988], ["Cu", "8l", 0, 0.2818, 0.1266], ["Cu", "8l", 0, 0.3556, 0.3277], ["Zn", "2d", 0.5, 0, 0.5], ["Zn", "4h", 0, 0.2101, 0.5]], "relaxed_in": "r²SCAN", "before_relaxation": {"source": "a calculated one from the Alexandria database", "space_group": "Immm", "cell": {"a": 4.222, "b": 8.845, "c": 12.367}, "sites": [["Y", "2a", 0, 0, 0], ["Y", "4i", 0, 0, 0.299], ["Cu", "8l", 0, 0.2815, 0.1286], ["Cu", "8l", 0, 0.3586, 0.3294], ["Zn", "2d", 0.5, 0, 0.5], ["Zn", "4h", 0, 0.209, 0.5]]}}, "values": {"formation_energy_eV_per_atom": -0.241, "energy_above_hull_meV_per_atom": 34, "cohesive_energy_eV_per_atom": 3.66, "band_gap_eV": 0.0, "states_at_fermi_level_per_eV_per_atom": 0.49, "unenhanced_sommerfeld_coefficient_mJ_per_K2_per_mol_of_atoms": 1.15, "density_g_per_cm3": 7.22, "volume_Å3_per_atom": 15.96, "magnetic_order": "none", "dimensions_of_bonding": 3, "is_polar": false, "nearest_neighbours_Å": {"Cu–Zn": 2.45, "Y–Cu": 2.9}, "neighbours": {"Y1": "12 Cu (4 at 2.90 and 8 at 3.23 Å), 4 Zn at 3.28 Å and 2 Y at 3.65 Å", "Y2": "12 Cu at 2.90 to 3.23 Å, 4 Zn (2 at 3.06 and 2 at 3.24 Å) and 1 Y at 3.65 Å", "Cu1": "3 Zn (1 at 2.45 and 2 at 2.61 Å), 3 Cu (2 at 2.48 and 1 at 2.54 Å) and 4 Y (1 at 2.90, 2 at 2.98 and 1 at 3.23 Å) [1 more Cu at 3.10 Å]", "Cu2": "1 Zn at 2.46 Å, 4 Cu (2 at 2.48, 1 at 2.51 and 1 at 2.54 Å) and 5 Y (2 at 2.90, 1 at 3.11 and 2 at 3.23 Å)", "Zn1": "4 Cu at 2.45 Å, 4 Zn at 2.78 Å and 4 Y at 3.24 Å", "Zn2": "6 Cu (2 at 2.46 and 4 at 2.61 Å), 2 Zn at 2.78 Å and 4 Y (2 at 3.06 and 2 at 3.28 Å)"}, "lowest_mixture_of_other_formulas": [{"formula": "YCu5", "space_group": "P6/mmm", "share_of_atoms": 0.619, "formation_energy_eV_per_atom": -0.194, "structure_is_from": "the Materials Project"}, {"formula": "YZn2", "space_group": "Imma", "share_of_atoms": 0.286, "formation_energy_eV_per_atom": -0.453, "structure_is_by_analogy": true}, {"formula": "Y2Cu7Zn3", "space_group": "P2/m", "share_of_atoms": 0.095, "formation_energy_eV_per_atom": -0.27, "structure_is_by_analogy": true}], "energy_above_that_mixture_meV_per_atom": 34}, "notes_on_the_results": {"notes": ["No lower state came from starting with parallel or opposed spins."]}, "run_times": {"relaxation_and_ground_state": ["The learned potential PET-MAD, first guess at the structure, which DFT may not use (14 atoms): 12 s on 4 vCPUs (AMD EPYC).", "r²SCAN single point, 9 runs (14 atoms): from 8 s (144 k-points, light settings) to 31 s (135 k-points, spin-polarised, light settings) on 4 vCPUs (AMD EPYC), summing to 2.4 min.", "r²SCAN single point, 4 runs: from 11 s (14 atoms, 400 k-points) to 23 s (28 atoms, 96 k-points, spin-polarised, light settings) on 16 vCPUs (AMD EPYC), summing to 73 s.", "r²SCAN relaxation, 2 runs (14 atoms, 5 steps): 9 s (189 k-points) and 22 s (400 k-points) on 16 vCPUs (AMD EPYC).", "r²SCAN single point with band energies (14 atoms, 288 k-points, bands at 193 k-points): 20 s on 16 vCPUs (AMD EPYC).", "Together these used 44 vCPU-minutes."]}}